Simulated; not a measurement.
{"formula": "SrNi2Rh", "space_group": "R3m", "property": "orbital make-up of the electronic states", "method": {"name": "r²SCAN, with Löwdin's projections of the states", "program": "our DFT code", "known_error": "In our tests on 61 crystals, our DFT code and VASP agreed within 0.05 eV on a centre and 1 point on a share nine times in ten, but another choice of orbitals often changes a share by 10 to 60% of itself, and typically moves a centre by 0.1 eV, or by 0.3 for an early metal's d and 0.7 for a metal's p."}, "notes": ["Our DFT code projects the states on free atoms' orbitals, made orthogonal by Löwdin's method, and our own script averages over energy, so counts and shares are approximate.", "A shell's centre is the mean energy of the middle 80% of its filled states, over all its element's atoms, and its marks are the means around their 10% and 90% points. Its count includes its share of the bonds, so a formally empty shell has one too.", "Energies are from the Fermi level, and states are counted down to −12 eV. A shell may have gaps between its marks, so its centre is a mean and needn't be a level. Weight in a distant band can pull a mark far out, and the centre too.", "Densities of states are of both spins, and are converged to about 5%, except beside narrow peaks and in dips. Those at the Fermi level are averaged over about 0.1 eV, so beside a steep edge they take in its tail.", "The rest of the states lies in shells that aren't named, such as most elements' outer s, or in no orbital, as between the atoms. Most metals' empty p shells aren't projected on, so their neighbours' counts and shares take in part of that weight.", "The empty d shell of Sr is projected on for the shares, and not for the counts.", "The d shell of Sr is wide enough to take in part of the neighbours' states, so its weight at the Fermi level can be too high.", "The remaining notes are on the crystal's structure and ground state.", "r²SCAN can give a metal moments that are too large, or that the real one lacks, and can choose the wrong order."], "caution": "The crystal's structure or ground state is in some doubt; see the notes after the results.", "values": {"filled_shells": {"Ni 3d": {"electrons_per_atom": 8.8, "centre_eV": -1.95, "lower_mark_eV": -3.8, "upper_mark_eV": -0.6}, "Rh 4d": {"electrons_per_atom": 8.6, "centre_eV": -2.73, "lower_mark_eV": -4.4, "upper_mark_eV": -0.8}}, "states_at_the_fermi_level_per_eV_per_atom": 0.87, "mean_states_per_eV_per_atom_in_ranges_from_the_fermi_level": {"−1.5 to 0 eV": 1.58, "−0.3 to 0 eV": 1.12, "0 to 0.3 eV": 1.03, "0 to 1.5 eV": 0.63}, "shares_at_the_fermi_level_percent": {"Ni 3d": 62, "Rh 4d": 25, "Sr 4d": 3, "the rest": 9}, "states_at_the_fermi_level_per_eV_per_atom_of_its_element": {"Sr 4d": 0.12, "Ni 3d": 1.09, "Rh 4d": 0.87}}, "structure": {"cell": {"a": 4.174, "c": 15.69}, "sites": [["Sr", "3a", 0, 0, 0], ["Ni", "3a", 0, 0, 0.1817], ["Ni", "3a", 0, 0, 0.501], ["Rh", "3a", 0, 0, 0.8156]], "relaxed_in": "r²SCAN", "starting_structure": "a calculated one from the Alexandria database"}, "ground_state": {"method": "r²SCAN", "program": "our DFT code", "energy_above_hull_meV_per_atom": 64, "magnetic_order": "ferromagnetic", "kind_of_order_is_decided_in_this_method": false}, "notes_on_the_results": {"notes": ["Within 1.5 eV of the Fermi level the density of states, per eV and atom and averaged over about 0.1 eV, is highest (2.87) at −1.30 eV. It stays above half of that from −2.33 to −0.83 eV, which reaches beyond those 1.5 eV. Within 1.5 eV of the Fermi level it is lowest (0.45) at +1.25 eV.", "The remaining notes are on the crystal's structure and ground state.", "Another structure of this formula, one from Alexandria in space group R-3m, lies 16 meV per atom below the crystal.", "The magnetic order is undecided, since the lowest states are too close to rank with confidence."]}, "run_times": {"this_property": ["Our DFT code, r²SCAN single point with density of states, 2 runs (4 atoms, 10×10×10 k-mesh, 19×19×19 k-mesh for the density of states, spin-polarised): 65 s to 2.4 min each on 16 vCPUs (Intel Xeon).", "Of these, the runs added for the analysis of the shells (methods run: r²SCAN) used 39 vCPU-minutes.", "Of these, the runs added for the analysis of the Fermi level (methods run: r²SCAN) used 17 vCPU-minutes.", "A calculation may also rest on runs that weren't added for it."]}}